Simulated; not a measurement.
{"step": "SiBrI* → SiI* + Br*", "face": "TiSi(210)", "about": "Part of a network of reactions for the thermal atomic layer deposition of TiSi on itself. The slab was cut from the crystal at rev-vdW-DF2's lattice (a = 6.520, b = 3.632, c = 4.994 Å), and is 8.2 Å thick, with its lowest 56% of atoms held and Si outermost. In rev-vdW-DF2 it had the lowest surface energy of 38 endings of 9 low-index faces that aren't polar, each in its smallest cell, at chemical potentials midway between those of the film's equilibria with its two neighbouring solids. In rev-vdW-DF2's tests of this slab with Cl, CO and an adatom, a finer k-mesh than the energies' moved an energy of adsorption by up to 0.005 eV (0.3%), a wider cell (where the site was the same) by 0.006 eV (0.4%), and more held layers by 0.03 eV (1.6%), where the percentages are of those energies' mean size.", "method": "Plane-wave PAW DFT in our DFT code. rev-vdW-DF2 made the structures and vibrations, from starts that learned potentials proposed, and r²SCAN+rVV10, optB88-vdW and RPBE are single points on those structures. optB88-vdW is close kin to rev-vdW-DF2, so their agreement shows little, and RPBE has no dispersion, so it binds large fragments too weakly. A star marks what is adsorbed. Each fragment is alone in its cell on a clean face, where a film that grows is crowded and rough. Energies are electronic, with no zero-point energy unless they say so. The slab is Ti32Si32, with its lowest 36 atoms held, in a cell of 0.97 nm² by 25 Å, with a dipole correction. Its k-mesh is 2×2 shifted for structures and 3×3 shifted for energies, which are extrapolated from a Gaussian smearing of 0.2 eV. Each energy had a search for lower electronic states. rev-vdW-DF2's also tested for a magnet, and the other methods have spin only where it found one. Wavenumbers are with the slab held still, so by the reduced mass the stretch of a bond to one of its atoms is too low, by up to about half where that atom is much the lighter. Reactants and products are each at their lowest found, and apart, from runs that aren't among those timed here. Atoms count as bonded within 1.22 times the sum of their covalent radii plus 0.1 Å, and hollows of different stacking aren't told apart.", "search": "The learned potential PET-MAD began 18 scans and 40 guesses with the bonds half made, and refined the lowest, which it also tried at 24 other places. Another learned potential climbed from 32 copies of the lowest tops. DFT tried 3 of the lowest paths, and a lower one may exist. Moves between sites and conformers are taken to be faster than the step. One calculator jumped between all these structures, which is the likely cause of any warning on its trajectory's energy.", "known_errors": ["Against 15 barriers of small molecules on Ru, Rh, Ir and NiAl, derived from measurements (three are those of functionals that match molecular beams, one of them RPBE), the mean absolute error was 0.41 eV (46% of the mean size) in rev-vdW-DF2, 0.50 (55%) in r²SCAN+rVV10, 0.35 (39%) in optB88-vdW and 0.16 (18%) in RPBE. On average rev-vdW-DF2 put the 7 from the gas 0.56 eV (77%) too low, the 5 splittings on the surface 0.29 eV (31%) too low and the 3 recombinations 0.28 eV (22%) too high. In rev-vdW-DF2, 29 differences between them of over 0.2 eV (0.87 on average) were 58% off, and 86% had the right sign. So rev-vdW-DF2 missed our pass mark (0.2 eV and 25%, with differences under 50% off and 85% right in sign). RPBE met it. Trends between faces are barely tested. No measured case had a halogen, a precursor or a large ligand, or was on Mo or a silicide.", "A random 162 steps were searched again on PET-MAD alone, about three times as hard and from another seed. In rev-vdW-DF2 its top was over 0.1 eV lower (about 14% of a typical barrier) in 24, and that much higher in 11. Only 10 of the lower ones were converged saddles that lead to the products, and those were at most 0.5 eV lower.", "As a test of the program alone, VASP made r²SCAN+rVV10 single points on the same structures for 1099 steps of smaller fragments without spin. Its barriers differed from our DFT code's by a mean 0.004 eV (0.6% of their mean size), and by at most 0.03."], "outcome": "The top is a saddle that was converged on DFT's forces, with a negative curvature along its mode. DFT relaxations from its two sides gave the structures before and after it. Those could stop at 0.05 eV/Å, so either may be a shelf and no true minimum.", "top_above_the_reactants_eV": {"rev-vdW-DF2": 0.14, "r²SCAN+rVV10": 0.19, "optB88-vdW": 0.11, "RPBE": 0.16, "range": "0.08 eV, 53% of their mean size (0.08 eV without RPBE)"}, "reaction_energy_eV": {"rev-vdW-DF2": 0.09, "r²SCAN+rVV10": 0.08, "optB88-vdW": 0.07, "RPBE": 0.03, "range": "0.06 eV, of values near zero (0.02 eV without RPBE)", "signs": "too near zero to tell"}, "rates": {"about": "By transition-state theory, at kT/h over the highest in free energy of the top and the two sides, with no tunnelling, diffusion or count of equivalent paths. Where two fragments meet, a constant is per site, and is to be multiplied by both coverages. The adsorbate's atoms vibrate harmonically on a rigid slab, with imaginary modes and those under 50 cm⁻¹ raised to that, which understates the entropy of what is loosely bound.", "°C": [200, 300, 400], "forward": {"rev-vdW-DF2_zero_point_change_to_the_top_eV": -0.01, "rev-vdW-DF2_prefactor_over_the_top_at_300_°C_per_s": "5.3e+12", "log10_rate_constant_per_s": {"rev-vdW-DF2": [11.3, 11.6, 11.8], "r²SCAN+rVV10": [10.8, 11.1, 11.4], "optB88-vdW": [11.6, 11.8, 12.0], "RPBE": [11.1, 11.4, 11.6], "range": [0.8, 0.7, 0.6], "range_without_RPBE": [0.8, 0.7, 0.6]}}, "backward": {"rev-vdW-DF2_zero_point_change_to_the_top_eV": -0.01, "rev-vdW-DF2_prefactor_over_the_top_at_300_°C_per_s": "3.2e+12", "log10_rate_constant_per_s": {"rev-vdW-DF2": [12.0, 12.1, 12.2], "r²SCAN+rVV10": [11.4, 11.6, 11.7], "optB88-vdW": [12.1, 12.2, 12.2], "RPBE": [11.2, 11.4, 11.6], "range": [0.9, 0.8, 0.6], "range_without_RPBE": [0.7, 0.6, 0.5]}}}, "in_rev-vdW-DF2": {"apart": {"SiBrI*": "Br to 1 Ti; Si to 1 Si and 2 Ti; I to 1 Ti", "Br*": "Br to 1 Ti", "SiI*": "Si to 1 Si and 2 Ti; I to 1 Ti"}, "along_the_path": {"before": {"eV_against_the_top_on_the_structures_mesh": -0.13, "parting_Br1–Si2_Å": 2.45, "bonded": "Br to 1 Ti; Si to 1 Si and 1 Ti; I to 1 Ti"}, "top": {"eV_against_the_top_on_the_structures_mesh": 0.0, "parting_Br1–Si2_Å": 3.16, "bonded": "Br to 1 Ti; Si to 2 Ti; I to 1 Ti"}, "after": {"eV_against_the_top_on_the_structures_mesh": -0.14, "parting_Br1–Si2_Å": 4.33, "bonded": "Br to 1 Ti; Si to 1 Si and 2 Ti; I to 1 Ti"}}, "at_the_top": {"bonds_to_the_slab_Å": {"Br1–Ti(s)": [2.49], "Si2–Ti(s)": [2.46, 3.02], "I3–Ti(s)": [2.84]}, "own_bonds_Å": {"Si2–I3": 2.58}, "bader_charge_e": -0.75, "bader_charges_e": {"Br1": -0.55, "Si2": 0.19, "I3": -0.39}, "work_function_eV": {"clean": 4.59, "with_it": 4.76}, "d_band_centre_of_the_bonded_atoms_when_clean_eV": 1.03, "largest_move_of_a_slab_atom_Å": 0.28, "wavenumbers_cm-1": "79i 33 48 54 65 88 155 158 320", "structure_Å": "Br1 0.00 0.00 2.33; Si2 0.06 3.05 1.50; I3 -2.21 3.74 2.52; Ti(s) 0.19 -0.16 -0.14; Ti(s) 0.81 2.98 -0.84; Ti(s) -2.08 4.25 -0.27"}}, "run_times": ["a search for a fragment's poses with the learned potential PET-MAD (67 atoms): 199 s on 16 vCPUs (AMD EPYC).", "a search for a step's saddles with the learned potential PET-MAD (67 atoms): 447 s on 16 vCPUs (Intel Xeon).", "rev-vdW-DF2 search for a saddle and its ends in our DFT code, with the learned potential PET-MAD choosing the steps, 2 runs (67 atoms): 197 to 216 s each on 16 vCPUs (AMD EPYC).", "rev-vdW-DF2 relaxation of a slab in our DFT code (64 atoms): 52 s on 16 vCPUs (Intel Xeon).", "rev-vdW-DF2 single point on a slab in our DFT code, with a search for lower electronic states, 3 runs (64 to 67 atoms): 60 to 227 s each on 16 vCPUs (AMD EPYC, Intel Xeon).", "r²SCAN+rVV10 single point on a slab in our DFT code, with a search for lower electronic states, 2 runs (64 to 67 atoms): 346 to 348 s each on 16 vCPUs (Intel Xeon).", "optB88-vdW single point on a slab in our DFT code, with a search for lower electronic states, 2 runs (64 to 67 atoms): 72 to 216 s each on 16 vCPUs (Intel Xeon).", "RPBE single point on a slab in our DFT code, with a search for lower electronic states, 2 runs (64 to 67 atoms): 32 to 36 s each on 16 vCPUs (AMD EPYC, Intel Xeon).", "searches for saddles and their ends with a learned potential, and not DFT (67 atoms): 12 s on one shared H100.", "rev-vdW-DF2 force constants of an adsorbate by finite differences in our DFT code (67 atoms): 153 s on 16 vCPUs (AMD EPYC)."]}